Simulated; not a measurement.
{"formula": "BaAuAlGe2", "space_group": "I4mm", "property": "relaxed structure and formation energy", "method": {"name": "r²SCAN", "program": "our DFT code", "known_error": "On alloys and other crystals with few anions or none in our tests, it missed measured formation enthalpies by 0.05 eV per atom and volumes by 1.5% on average. Its competing phases and elements may have used any of our builds. Put on one zero, their energies agreed within 0.13 meV per atom in nine of ten, but about one magnetic run in fifty ended in another state."}, "notes": ["A learned potential took the relaxation's first steps, and DFT finished it. No distortion of lower symmetry was looked for, except any that an order of spins or orbitals brings, so the crystal may be unstable against one.", "The values with spin–orbit coupling rest on a further run, with no atom moved. All the others leave it out. In our tests on six compounds, our DFT code and VASP differed by 0.01 eV per atom on average in the coupling's effect on the formation energy.", "The hull is built from a list of measured and predicted phases of these elements, in the same method. Most of those were relaxed by a learned potential and then loosely by DFT, which in a few left the potential's cell as it was.", "In our tests the cohesive energies of 22 transition metals missed by 0.4 eV per atom on average, and a compound carries its elements' errors in proportion.", "The states at the Fermi level are averaged over about 0.1 eV.", "The formation energy is relative to bcc Ba, fcc Au, fcc Al and diamond Ge.", "Our list of phases has no other structure of this formula, so none was compared."], "values": {"formation_energy_eV_per_atom": -0.508, "energy_above_hull_meV_per_atom": 79, "cohesive_energy_eV_per_atom": 3.87, "band_gap_eV": 0.0, "states_at_fermi_level_per_eV_per_atom": 0.3, "unenhanced_sommerfeld_coefficient_mJ_per_K2_per_mol_of_atoms": 0.71, "density_g_per_cm3": 7.41, "volume_Å3_per_atom": 22.71, "magnetic_order": "none", "formation_energy_with_spin_orbit_eV_per_atom": -0.52, "band_gap_with_spin_orbit_eV": 0.0, "states_at_fermi_level_with_spin_orbit_per_eV_per_atom": 0.31, "dimensions_of_bonding": 3, "is_polar": true, "nearest_neighbours_Å": {"Au–Al": 2.58, "Au–Ge": 2.68, "Ba–Ge": 3.5}, "neighbours": {"Ba": "8 Ge at 3.50 Å, 4 Al at 3.54 Å and 4 Au at 3.54 Å", "Au": "1 Al at 2.58 Å, 4 Ge at 2.68 Å and 4 Ba at 3.54 Å", "Al": "1 Au at 2.58 Å, 4 Ge at 2.68 Å and 4 Ba at 3.54 Å", "Ge": "2 Au at 2.68 Å, 2 Al at 2.68 Å, 4 Ge at 3.30 Å and 4 Ba at 3.50 Å"}, "lowest_mixture_of_other_formulas": [{"formula": "Ba2AuGe3", "space_group": "Fmmm", "share_of_atoms": 0.48, "formation_energy_eV_per_atom": -0.731, "structure_is_from": "OQMD"}, {"formula": "AuAl2", "space_group": "Fm-3m", "share_of_atoms": 0.3, "formation_energy_eV_per_atom": -0.483, "structure_is_from": "the Materials Project"}, {"formula": "Ba4Au3Ge20", "space_group": "Pm-3n", "share_of_atoms": 0.18, "formation_energy_eV_per_atom": -0.365, "structure_is_from": "the Materials Project"}, {"formula": "BaGe2", "space_group": "Pnma", "share_of_atoms": 0.04, "formation_energy_eV_per_atom": -0.631, "structure_is_from": "the Materials Project"}], "energy_above_that_mixture_meV_per_atom": 79}, "structure": {"cell": {"a": 4.662, "c": 10.445}, "sites": [["Ba", "2a", 0, 0, 0], ["Au", "2a", 0, 0, 0.3758], ["Al", "2a", 0, 0, 0.6232], ["Ge", "4b", 0, 0.5, 0.2502]], "relaxed_in": "r²SCAN", "before_relaxation": {"source": "a calculated one from the Open Quantum Materials Database", "space_group": "I4mm", "cell": {"a": 4.698, "c": 10.561}, "sites": [["Ba", "2a", 0, 0, 0], ["Au", "2a", 0, 0, 0.3758], ["Al", "2a", 0, 0, 0.6212], ["Ge", "4b", 0, 0.5, 0.2491]]}}, "notes_on_the_results": {"notes": ["No moments survive from a start with parallel spins."]}, "run_times": {"relaxation_and_ground_state": ["The learned potential PET-MAD, first guess at the structure, which DFT may not use (5 atoms): 12 s on 4 vCPUs (AMD EPYC).", "Our DFT code, r²SCAN single point, 4 runs (5 atoms): from 7 s (288 k-points, light settings) to 15 s (864 k-points) on 4 vCPUs (AMD EPYC), summing to 39 s.", "Our DFT code, r²SCAN relaxation (5 atoms, 400 k-points, 5 steps): 19 s on 4 vCPUs (AMD EPYC).", "Our DFT code, r²SCAN relaxation (5 atoms, 864 k-points, 5 steps): 6 s on 16 vCPUs (AMD EPYC).", "Our DFT code, r²SCAN single point with band energies (5 atoms, 400 k-points, bands at 199 k-points): 26 s on 4 vCPUs (AMD EPYC).", "Our DFT code, r²SCAN single point with density of states (5 atoms, 243 k-points, 1,944-point k-mesh for the density of states): 23 s on 4 vCPUs (AMD EPYC).", "Our DFT code, r²SCAN+SOC single point with density of states (5 atoms, 243 k-points, 1,944-point k-mesh for the density of states): 19 s on 16 vCPUs (AMD EPYC).", "Together these used 15 vCPU-minutes."]}}